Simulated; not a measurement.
{"formula": "Y2ZnIn2", "space_group": "C2/m", "property": "relaxed structure and formation energy", "method": {"name": "r²SCAN", "program": "dft", "known_error": "On alloys and other crystals with few anions or none in our tests, it missed measured formation enthalpies by 0.05 eV per atom and volumes by 1.5% on average. Its competing phases and elements may have used any of our builds. Put on one zero, their energies agreed within 0.13 meV per atom in nine of ten, but about one magnetic run in fifty ended in another state."}, "notes": ["A learned potential took the relaxation's first steps, and DFT finished it. No distortion of lower symmetry was looked for, except any that an order of spins or orbitals brings, so the crystal may be unstable against one.", "The hull is built from a list of measured and predicted phases of these elements, in the same method. Most of those were relaxed by a learned potential and then loosely by DFT, which in a few left the potential's cell as it was.", "In our tests the cohesive energies of 22 transition metals missed by 0.4 eV per atom on average, and a compound carries its elements' errors in proportion.", "The states at the Fermi level are averaged over about 0.1 eV.", "A label such as Y1 counts that element's sites, in the structure's order.", "The formation energy is relative to hcp Y (ferromagnetic in r²SCAN, unlike the real metal; the moments lower that metal by about 40 meV per Y atom), hcp Zn and tetragonal In.", "Our list of phases has no other structure of this formula, so none was compared."], "caution": "Some of these results are doubtful; see the notes after them.", "values": {"formation_energy_eV_per_atom": -0.571, "energy_above_hull_meV_per_atom": 33, "cohesive_energy_eV_per_atom": 3.47, "band_gap_eV": 0.0, "states_at_fermi_level_per_eV_per_atom": 0.44, "unenhanced_sommerfeld_coefficient_mJ_per_K2_per_mol_of_atoms": 1.04, "density_g_per_cm3": 6.35, "volume_Å3_per_atom": 24.74, "magnetic_order": "ferromagnetic", "kind_of_order_is_decided_in_this_method": true, "net_moment_μB_per_formula_unit": 0.56, "dimensions_of_bonding": 3, "is_polar": false, "nearest_neighbours_Å": {"Zn–In": 2.66, "Y–In": 3.14}, "neighbours": {"Y1": "7 In at 3.14 to 3.41 Å, 4 Zn (2 at 3.24, 1 at 3.26 and 1 at 3.49 Å) and 2 Y at 3.76 and 3.83 Å", "Y2": "6 In at 3.17 to 3.32 Å, 2 Zn at 3.33 Å and 4 Y (1 at 3.61, 1 at 3.76 and 2 at 3.91 Å)", "Zn": "4 In (2 at 2.66, 1 at 2.69 and 1 at 2.95 Å) and 6 Y at 3.24 to 3.49 Å", "In1": "3 Zn (2 at 2.66 and 1 at 2.95 Å), 1 In at 2.93 Å and 6 Y at 3.25 to 3.41 Å", "In2": "1 Zn at 2.69 Å, 1 In at 2.90 Å and 7 Y at 3.14 to 3.32 Å"}, "lowest_mixture_of_other_formulas": [{"formula": "YZnIn", "space_group": "P6_3mc", "share_of_atoms": 0.6, "formation_energy_eV_per_atom": -0.593, "structure_is_by_analogy": true}, {"formula": "YIn", "space_group": "Cmcm", "share_of_atoms": 0.4, "formation_energy_eV_per_atom": -0.621, "structure_is_by_analogy": true}], "energy_above_that_mixture_meV_per_atom": 33}, "structure": {"cell": {"a": 11.104, "b": 4.582, "c": 10.906, "beta": 116.89}, "sites": [["Y", "4i", 0.0124, 0, 0.3307], ["Y", "4i", 0.1812, 0, 0.0994], ["Zn", "4i", 0.2786, 0, 0.6632], ["In", "4i", 0.3523, 0, 0.4353], ["In", "4i", 0.4748, 0, 0.1196]], "relaxed_in": "r²SCAN", "before_relaxation": {"source": "a calculated one from the Alexandria database", "space_group": "C2/m", "cell": {"a": 11.129, "b": 4.63, "c": 10.886, "beta": 116.51}, "sites": [["Y", "4i", 0.0164, 0, 0.3332], ["Y", "4i", 0.1797, 0, 0.0981], ["Zn", "4i", 0.2782, 0, 0.6667], ["In", "4i", 0.3525, 0, 0.4329], ["In", "4i", 0.4715, 0, 0.1198]]}}, "notes_on_the_results": {"notes": ["The YIn in the mixture lies 17 meV per atom below a measured form, which is in space group Pm-3m (COD 1539397).", "DFT often gives a metal weak moments that the real one lacks, so this one's may not be real."]}, "run_times": {"relaxation_and_ground_state": ["The learned potential PET-MAD, first guess at the structure, which DFT may not use (10 atoms): 13 s on 4 vCPUs (AMD EPYC).", "r²SCAN single point, 2 runs (10 atoms): 12 s (128 k-points, light settings) and 16 s (40 k-points, spin-polarised) on 4 vCPUs (AMD EPYC).", "r²SCAN single point, 10 runs: from 9 s to 32 s (both of those: 10 atoms, 128 k-points, spin-polarised, light settings) on 16 vCPUs (AMD EPYC), summing to 2.7 min.", "r²SCAN relaxation, 2 runs (10 atoms, 192 k-points, 6 steps): 16 s and 37 s (spin-polarised) on 16 vCPUs (AMD EPYC).", "r²SCAN single point with band energies (10 atoms, 450 k-points, bands at 278 k-points, spin-polarised): 40 s on 16 vCPUs (AMD EPYC).", "Together these used 71 vCPU-minutes."]}}